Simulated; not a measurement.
{"formula": "KTiHF6", "space_group": "P1", "property": "band gap", "method": {"name": "HSE06, without phonons or spin–orbit coupling, but for the values that name the coupling", "program": "dft", "known_error": "We have no test on such crystals, and in our tests on other compounds of early transition metals HSE06 was usually wider than the measured gap, mostly an edge of absorption, by 0.4 to 1.0 eV."}, "notes": ["Coordinates of k are in the reciprocal axes of the conventional cell."], "values": {"band_gap_eV": 7.14, "gap_type": "indirect, but nearly direct", "valence_top_at": "Γ", "conduction_bottom_at": "zone-boundary point k = (0, 0.5, 0)", "least_direct_gap_eV": 7.15, "least_direct_gap_at": "Γ", "band_gap_with_spin_orbit_eV": 7.14}, "structure": {"cell": {"a": 4.824, "b": 5.071, "c": 5.7, "alpha": 87.22, "beta": 69.37, "gamma": 84.46}, "sites": [["K", "1a", 0, 0, 0], ["Ti", "1a", 0.278, 0.5525, 0.4083], ["H", "1a", 0.7026, 0.8073, 0.5626], ["F", "1a", 0.0254, 0.4183, 0.6986], ["F", "1a", 0.0992, 0.4507, 0.2022], ["F", "1a", 0.4422, 0.7387, 0.6234], ["F", "1a", 0.4649, 0.7983, 0.1693], ["F", "1a", 0.5556, 0.2844, 0.348], ["F", "1a", 0.9199, 0.8658, 0.5091]], "relaxed_in": "r²SCAN", "starting_structure": "a calculated one from the Alexandria database"}, "ground_state": {"method": "r²SCAN", "program": "dft", "energy_above_hull_meV_per_atom": 30, "band_gap_eV": 5.45, "magnetic_order": "none"}, "notes_on_the_results": {"notes": ["Spin–orbit coupling doesn't change the gap in r²SCAN on this structure, and so is taken not to change HSE06's.", "The remaining notes are on the crystal's structure and ground state.", "The crystal lies 30 meV per atom above another structure of this formula, one from OQMD in space group C2/c."]}, "run_times": {"this_property": ["HSE06 single point with band energies (9 atoms, 48 k-points, bands at 5 k-points): 24 s on 16 vCPUs (Intel Xeon).", "r²SCAN+SOC single point with band energies (9 atoms, 72 k-points, with a search for the band edges over many further k-points): 18 s on 16 vCPUs (Intel Xeon).", "Together these used 11 vCPU-minutes.", "Of these, the runs added for a study of the band edges with spin–orbit coupling (methods run: r²SCAN+SOC) used 4.8 vCPU-minutes.", "A calculation may also rest on runs that weren't added for it."]}}